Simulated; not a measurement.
{"reaction": "[In(NHtBu)3]2 → 2 In(NHtBu)3", "what": "Splitting the dimer of tris(tert-butylamido)indium, in the gas", "ligands": {"NHtBu": "tert-butylamido"}, "about": "Each species is calculated as one uncharged molecule in vacuum, in its lowest form found, whatever its form in a real solid, liquid or vapour. Molecules are chosen to fill series, and some have never been made.", "series": ["Splitting the dimer of M(NHtBu)3, in the gas", "Splitting the dimer of InZ3, in the gas"], "method": {"program": "The DFT code, in Gaussian basis sets, with all electrons and scalar relativity (X2C).", "structures": "Shapes, conformers and spins were searched with the learned potential OrbMol-v2. The lowest few of each spin were then relaxed in PBE0-D3(BJ), which also gave the harmonic vibrations. That used x2c-TZVPPall on C and H, and the energies' basis on other atoms.", "energies": "Single points on those structures, each with a search for lower electronic states, in x2c-TZVPPall (quadruple zeta from K on) with added diffuse functions, and with no counterpoise correction. Open shells are unrestricted, and so is a singlet where that lowers it. Each species has the spin that is lowest in ωB97M-V, which is the main method. ωB97M(2) is a double hybrid.", "thermal_terms": "An ideal gas at 1 bar, of rigid rotors with PBE0-D3(BJ)'s unscaled harmonic vibrations. The entropy of modes under about 100 cm⁻¹ is damped by Grimme's formula. Only one conformer counts, so entropies and free energies of floppy molecules are rough. All the methods share these terms, and the spin–orbit shift.", "charges_and_bond_orders": "Intrinsic charges and spin populations come from the DFT code's own form of intrinsic atomic orbitals, and bond orders are Wiberg–Mayer indices in similar orbitals.", "spin_orbit_coupling": "Its shift is that of self-consistent two-component PBE0, in a triple-zeta basis with spin–orbit core potentials on heavy atoms. A light degenerate radical has its first-order lowering instead, and a free F, Cl or Br atom has its hydride's shift plus that lowering (an atom's from the DFT code's built-in PBE atom)."}, "check_against_measurements": "This reaction counts as unchecked, as the check had too few cases like it. On 20 measured enthalpies of splitting dimers (halides of Li, Na, K, Al, Ga, In, Sn and Fe, and Al2Me6), ωB97M-V is off by a mean of 5 kJ/mol (3.1%), and passes the marks that were set beforehand.", "check_of_the_search": "Of 139 random reactions that were searched again, with 2.5 times the effort and other random starts, 0 of 263 species and 2 of 32 saddles came out over 4 kJ/mol lower. The largest fall in a barrier was 41 kJ/mol (13%). The reaction enthalpies moved by a mean of 0.1 kJ/mol (0.04%). That leaves out 1 whose repeat hadn't ended.", "products_less_reactants": {"enthalpy_at_298_K_kJ_per_mol": {"ωB97M-V": 216.2, "PBE0-D3(BJ)": 210.1, "r²SCAN-D4": 205.5, "ωB97M(2)": 209.3}, "agreement": "The 4 values agree on its sign. They span 11 kJ/mol, or 5% of ωB97M-V's.", "its_parts_kJ_per_mol": {"ωB97M-V electronic energy": 224.0, "spin–orbit shift": -0.1, "PBE0-D3(BJ) zero-point energy": -9.4, "heating to 298 K": 1.7}, "PBE0-D3(BJ)_entropy_at_298_K_J_per_mol_K": 256, "ωB97M-V_Gibbs_energy_at_1_bar_kJ_per_mol": {"298 K": 140, "500 K": 87, "700 K": 35}, "D3(BJ)_dispersion's_part_of_PBE0's_value_kJ_per_mol": 75.1}, "ceilings_on_the_rate": {"method": "A rough ceiling, as no path was searched: the equilibrium constant, times the rate at which the two products would rejoin if every collision of hard spheres 5 Å across did so, and at most kT/h. A barrier to rejoining, a change of spin or the need to line up makes the real rate lower, perhaps by powers of ten. It's the forward rate alone, in the high-pressure limit, so a small molecule at a reactor's pressure can be far slower, and a surface far faster. The rates aren't checked against measurements, and an error of 10 kJ/mol changes one 8-fold at 300 °C. The methods share their entropies, whose error can be tenfold too, and isn't in the spread.", "200 °C": {"log10_of_the_rate_per_s": {"ωB97M-V": -1.2, "PBE0-D3(BJ)": -0.6, "r²SCAN-D4": 0.0, "ωB97M(2)": -0.5}, "spread_across_methods_in_powers_of_ten": 1.2, "in_ωB97M-V": {"set_by": "the products' parting", "ΔH_kJ_per_mol": 215, "log10_of_the_prefactor_of_exp(−ΔH/RT)_per_s": 22.5}}, "300 °C": {"log10_of_the_rate_per_s": {"ωB97M-V": 2.9, "PBE0-D3(BJ)": 3.5, "r²SCAN-D4": 3.9, "ωB97M(2)": 3.6}, "spread_across_methods_in_powers_of_ten": 1.0, "in_ωB97M-V": {"set_by": "the products' parting", "ΔH_kJ_per_mol": 213, "log10_of_the_prefactor_of_exp(−ΔH/RT)_per_s": 22.4}}, "400 °C": {"log10_of_the_rate_per_s": {"ωB97M-V": 5.8, "PBE0-D3(BJ)": 6.3, "r²SCAN-D4": 6.7, "ωB97M(2)": 6.4}, "spread_across_methods_in_powers_of_ten": 0.8, "in_ωB97M-V": {"set_by": "the products' parting", "ΔH_kJ_per_mol": 212, "log10_of_the_prefactor_of_exp(−ΔH/RT)_per_s": 22.3}}}, "species": [{"species": "[In(NHtBu)3]2", "name": "tris(tert-butylamido)indium dimer", "formula": "C24H60In2N6", "spin": "singlet", "starts_relaxed": {"by the learned potential": 92, "by DFT, until clearly higher": 3}, "in_PBE0-D3(BJ)": {"bonds_to_the_centre": [{"ligand": "NHtBu", "count": 4, "distances_Å": {"In–N": 2.064}, "bond_order": 0.81, "relaxed_force_constant_N_per_m": 214, "ligand's_intrinsic_charge_e": -0.37}, {"ligand": "NHtBu", "count": 1, "binds": "bridging", "distances_Å": {"In–N": [2.197, 2.234]}, "sum_of_those_bonds'_orders": 1.07, "ligand's_intrinsic_charge_e": -0.24}, {"ligand": "NHtBu", "count": 1, "binds": "bridging", "distances_Å": {"In–N": [2.207, 2.246]}, "sum_of_those_bonds'_orders": 1.05, "ligand's_intrinsic_charge_e": -0.25}], "angles_degrees": {"N–In–N": [83, 106, 109, 111, 118, 122]}, "distance_between_the_centres_Å": 3.305, "bond_order_between_the_centres": 0.04, "centre's_charge_e": {"intrinsic": 0.98, "Bader": 1.64}, "dipole_moment_D": 0.21, "highest_filled_level_eV": -5.69, "orbital_gap_eV": 5.19, "zero_point_energy_kJ_per_mol": 2176.4, "entropy_at_298_K_J_per_mol_K": 1065, "strongest_harmonic_infrared_bands_[cm⁻¹,km/mol]": [[1250, 292], [3036, 252], [3112, 362], [3120, 248], [3128, 233]], "atoms_Å": "In 0.000 0.000 0.000; C -0.497 -3.776 0.279; C -1.615 -2.753 0.066; C -2.168 -2.335 1.422; C -2.738 -3.400 -0.746; N -1.156 -1.576 -0.662; H -0.093 -4.105 -0.682; H 0.321 -3.335 0.853; H -0.852 -4.661 0.814; H -1.369 -1.960 2.064; H -2.620 -3.186 1.933; H -2.928 -1.559 1.312; H -3.120 -4.299 -0.257; H -3.560 -2.695 -0.880; H -2.374 -3.686 -1.736; H -0.835 -1.869 -1.577; C 0.676 0.562 4.473; C 1.089 0.214 3.047; C 2.285 1.058 2.637; C 1.455 -1.264 2.963; N -0.049 0.499 2.139; H 0.434 1.624 4.557; H -0.201 -0.014 4.781; H 1.483 0.346 5.176; H 2.584 0.823 1.613; H 3.129 0.849 3.296; H 2.045 2.120 2.710; H 2.281 -1.498 3.639; H 0.610 -1.901 3.237; H 1.773 -1.523 1.950; H -0.844 -0.017 2.509; C 1.556 -0.095 -3.163; C 2.429 -0.324 -1.925; C 2.523 -1.818 -1.640; C 3.827 0.224 -2.197; N 1.901 0.339 -0.738; H 0.549 -0.493 -3.004; H 1.462 0.974 -3.370; H 1.968 -0.580 -4.053; H 3.179 -1.996 -0.786; H 1.540 -2.231 -1.401; H 2.914 -2.362 -2.503; H 4.286 -0.263 -3.060; H 3.785 1.298 -2.402; H 4.467 0.069 -1.326; H 2.123 1.325 -0.771; In -0.885 2.557 1.897; C 0.162 5.750 0.459; C 1.145 4.904 1.272; C 1.949 4.019 0.327; C 2.109 5.833 2.009; N 0.476 4.070 2.264; H -0.422 6.394 1.120; H -0.537 5.108 -0.082; H 0.673 6.386 -0.269; H 1.296 3.331 -0.215; H 2.474 4.620 -0.417; H 2.679 3.427 0.878; H 2.655 6.474 1.314; H 2.826 5.249 2.587; H 1.561 6.479 2.701; H 0.119 4.666 3.000; C -2.254 1.540 -2.334; C -2.420 2.014 -0.893; C -3.410 1.114 -0.170; C -2.926 3.452 -0.880; N -1.105 1.945 -0.211; H -1.949 0.492 -2.355; H -1.503 2.137 -2.859; H -3.195 1.627 -2.882; H -3.532 1.431 0.869; H -4.386 1.167 -0.656; H -3.069 0.077 -0.212; H -3.891 3.529 -1.386; H -2.227 4.119 -1.391; H -3.057 3.805 0.145; H -0.476 2.528 -0.756; C -2.154 3.694 5.051; C -3.102 3.537 3.858; C -3.183 4.852 3.093; C -4.493 3.179 4.379; N -2.675 2.491 2.936; H -1.148 3.962 4.714; H -2.078 2.753 5.601; H -2.492 4.468 5.745; H -3.897 4.767 2.272; H -2.210 5.120 2.670; H -3.497 5.669 3.745; H -4.876 3.945 5.056; H -4.464 2.233 4.927; H -5.188 3.067 3.545; H -2.805 1.587 3.374"}}, {"species": "In(NHtBu)3", "name": "tris(tert-butylamido)indium", "formula": "C12H30InN3", "spin": "singlet", "starts_relaxed": {"by the learned potential": 48, "by DFT, until clearly higher": 2}, "in_PBE0-D3(BJ)": {"bonds_to_the_centre": [{"ligand": "NHtBu", "count": 1, "distances_Å": {"In–N": 2.037}, "bond_order": 0.89, "relaxed_force_constant_N_per_m": 234, "ligand's_intrinsic_charge_e": -0.34}, {"ligand": "NHtBu", "count": 2, "distances_Å": {"In–N": 2.026}, "bond_order": 0.91, "relaxed_force_constant_N_per_m": 249, "ligand's_intrinsic_charge_e": -0.34}], "angles_degrees": {"N–In–N": [118, 121]}, "centre's_charge_e": {"intrinsic": 1.01, "Bader": 1.6}, "dipole_moment_D": 0.4, "highest_filled_level_eV": -6.02, "orbital_gap_eV": 5.4, "zero_point_energy_kJ_per_mol": 1083.5, "entropy_at_298_K_J_per_mol_K": 660, "strongest_harmonic_infrared_bands_[cm⁻¹,km/mol]": [[645, 79], [1257, 363], [3032, 140], [3115, 256], [3130, 195]], "atoms_Å": "In 0.000 0.000 0.000; C -0.198 -2.116 2.775; C -1.123 -2.413 1.600; C -0.477 -3.455 0.684; C -2.443 -2.966 2.132; N -1.407 -1.162 0.906; H -0.679 -1.420 3.464; H 0.737 -1.659 2.440; H 0.054 -3.029 3.318; H 0.472 -3.083 0.286; H -1.131 -3.672 -0.163; H -0.277 -4.392 1.210; H -2.921 -2.237 2.788; H -3.127 -3.188 1.308; H -2.285 -3.890 2.692; H -2.264 -1.230 0.374; C 2.872 1.388 -0.988; C 3.154 0.046 -0.332; C 4.258 0.217 0.713; C 3.619 -0.947 -1.399; N 1.951 -0.433 0.331; H 3.780 1.801 -1.429; H 2.136 1.280 -1.789; H 2.495 2.104 -0.252; H 4.458 -0.733 1.215; H 3.951 0.940 1.471; H 5.191 0.559 0.258; H 2.845 -1.074 -2.159; H 4.536 -0.611 -1.891; H 3.816 -1.924 -0.951; H 2.114 -1.333 0.759; C -1.958 3.042 -2.444; C -1.807 2.307 -1.113; C -1.867 3.319 0.034; C -2.943 1.307 -0.957; N -0.537 1.594 -1.129; H -1.136 3.749 -2.587; H -2.894 3.604 -2.484; H -1.940 2.331 -3.272; H -1.771 2.808 0.994; H -2.808 3.875 0.034; H -1.049 4.039 -0.050; H -2.891 0.545 -1.738; H -2.901 0.821 0.021; H -3.911 1.807 -1.031; H 0.226 2.229 -1.316"}}], "notes_on_the_results": {"remarks": ["The dimer is bridged by 2 NHtBu."]}, "run_times": ["search over shapes, conformers and spins, with the learned potential OrbMol-v2, 2 runs (46 to 92 atoms): 470 to 5,678 s each on 4 vCPUs (AMD EPYC).", "PBE0-D3(BJ) relaxations and vibrations, in the DFT code (92 atoms): 279 s on one H200.", "single points in four functionals, with PBE0's charges and bond orders, in the DFT code (92 atoms): 91 s on one H200.", "PBE0-D3(BJ) relaxations and vibrations, in the DFT code (46 atoms): 896 s on 16 vCPUs (AMD EPYC).", "single points in four functionals, with PBE0's charges and bond orders, in the DFT code (46 atoms): 408 s on 16 vCPUs (AMD EPYC).", "PBE0 single points without and with spin–orbit coupling, in the DFT code (92 atoms): 77 s on 32 vCPUs (Intel Xeon).", "PBE0 single points without and with spin–orbit coupling, in the DFT code (46 atoms): 49 s on 16 vCPUs (AMD EPYC)."]}